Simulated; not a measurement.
{"formula": "FrEuMo2O8", "space_group": "P-3m1", "property": "effective masses", "method": {"name": "r²SCAN+U without spin–orbit coupling or phonons, as the bare bands' conductivity masses, averaged over each edge's carriers at 300 K", "program": "The DFT code and BoltzTraP2 26.3.1"}, "notes": ["A carrier's mass is the harmonic mean over directions.", "The distance to the next band is the least at one k-point, among the states within 0.1 eV of the edge.", "The masses are averaged over magnetic domains.", "A density-of-states mass is that of one band with both spins which would hold as many carriers.", "Spin–orbit coupling on its heavy atoms can change the masses markedly.", "The moments are held in their order, which a real crystal may have lost at 300 K. Another order, even of nearly the same energy, can halve or double a heavy mass.", "Values are capped at 50 mₑ. A heavier mass is only rough, and the interpolation's noise can make it far too light.", "These masses can depend strongly on the U, and with the same U two codes differed by a quarter in one of our tests. Real carriers in such a crystal may hop as small polarons, which are left out.", "The remaining notes are on the crystal's structure and ground state.", "Nearly all the compounds of Fr from which the hull is built are copies of like elements' compounds, so a missing competing phase is likelier than usual.", "r²SCAN puts Eu's filled 4f levels too high, which narrows the gap of a compound of divalent Eu or closes it, and its volume can be 5% too small. It also binds trivalent Eu too weakly, by about 0.6 eV for each Eu atom beyond its usual error, in our test against measurement.", "Beside the open 4f shell of trivalent Ce, Eu or Yb, the gap in r²SCAN+U usually opens at the 4f levels, and was 4 to 8 times too narrow in our tests on five oxides.", "r²SCAN+U can choose the wrong magnetic order, or give one to a crystal that really has none."], "caution": "Some of these results are doubtful; see the notes after them.", "values": {"electron_mass_mₑ": 10, "electron_masses_by_direction_mₑ": {"in the ab plane": 6.7, "along c": "over 50"}, "electron_density_of_states_mass_mₑ": 6.1, "effective_density_of_conduction_states_at_300_K_per_cm3": 3.8e+20, "conduction_bottom_at": "Γ", "distance_to_the_next_conduction_band_of_its_spin_eV": 3.32, "distance_to_the_conduction_bottom_of_the_other_spin_eV": 3.44, "hole_mass_mₑ": 23, "hole_masses_by_direction_mₑ": {"in the ab plane": 16, "along c": "over 50"}, "hole_density_of_states_mass_mₑ": 12, "effective_density_of_valence_states_at_300_K_per_cm3": 1e+21, "valence_top_at": "L", "distance_to_the_next_valence_band_of_its_spin_eV": 0.0, "distance_to_the_valence_top_of_the_other_spin_eV": 0.5}, "structure": {"cell": {"a": 6.07, "c": 8.462}, "sites": [["Fr", "1a", 0, 0, 0], ["Eu", "1b", 0, 0, 0.5], ["Mo", "2d", "1/3", "2/3", 0.2667], ["O", "2d", "1/3", "2/3", 0.0632], ["O", "6i", 0.1728, 0.8272, 0.3341]], "relaxed_in": "r²SCAN+U (U = 2.7 eV on Mo)", "starting_structure": "a guess, made by putting other elements into another crystal's structure, with its cell estimated from like compounds, by learned potentials and a fit to DFT's volumes"}, "ground_state": {"method": "r²SCAN+U", "program": "dft", "energy_above_hull_meV_per_atom": 29, "magnetic_order": "ferromagnetic", "kind_of_order_is_decided_in_this_method": false}, "notes_on_the_results": {"notes": ["Electrons, whose edge lies at Γ: 6.68 mₑ in the ab plane and 4000 along c, with a harmonic mean of 10.0. Their density-of-states mass, that of one band with both spins which would hold as many carriers as all their valleys do, is 6.13 mₑ. At the edge's own wavevector, the next band of its spin lies 3.32 eV higher. Among the states within 0.1 eV of the edge, that vertical distance is no smaller. The other spin's edge lies about 3.44 eV higher.", "Holes, whose edge lies at L: 16.1 mₑ in the ab plane and 170 along c, with a harmonic mean of 23.0. Their density-of-states mass, that of one band with both spins which would hold as many carriers as all their valleys do, is 12.0 mₑ. At the edge's own wavevector, the next band of its spin lies 0.08 eV lower. Among the states within 0.1 eV of the edge, that vertical distance falls to zero. The other spin's edge lies about 0.50 eV lower.", "HSE06 puts the valence top at M, so the holes' masses may differ from these.", "The gap of these bands, 0.75 eV, is well under HSE06's, 3.80, so their edges may be other states than the real ones, or have other shapes.", "A check of the slopes at some points suggests that the interpolation makes the holes about 8% too heavy.", "The remaining notes are on the crystal's structure and ground state.", "The crystal lies 29 meV per atom above another structure of this formula, one built by analogy with a form of CsEuMo₂O₈, in space group Pccm.", "Its Eu has a moment of about 6 μB, which marks it as trivalent, or nearly so. The real trivalent ion has no moment in its ground state, since its orbital moment, which is left out here, cancels its spin. r²SCAN+U also puts its one empty majority-spin 4f level at or just above the Fermi level, which closes any real gap or makes it far too narrow.", "The magnetic order is undecided, since the lowest states are too close to rank with confidence.", "The gap depends on the order: in r²SCAN+U and on the same k-points, another state, with opposed spins and no net moment, has a gap that is 0.07 eV wider.", "A distortion to a lower symmetry strains the crystal by up to 1.1% and shifts atoms by up to 0.06 Å, which is averaged out in the structure that is given."], "on_the_method": {"known_error": "We have no test on magnets or on bands as narrow as its electrons' and holes', whose masses depend strongly on the functional and the U, and whose real carriers often hop as small polarons."}}, "run_times": {"this_property": ["r²SCAN+U single point with band energies, 4 runs (12 atoms, 144 k-points, spin-polarised): from 56 s (bands at 320 k-points) to 1.9 min (bands at 145 k-points) on 16 vCPUs, summing to 5.6 min.", "BoltzTraP2, band interpolation and Boltzmann transport (12 atoms, 7 bands, 162 irreducible k-points): 6 s on 4 vCPUs (AMD EPYC).", "Together these used 89 vCPU-minutes."]}}